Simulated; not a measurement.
{"material": "amorphous SiO₂/largely crystalline HfO₂ with an oxide layer of 50% Ba and 50% Y, at 3.6×10¹⁴ cations/cm²", "family": "thinner and thicker dipole layers between amorphous silica and largely crystalline hafnia", "design": {"dopant": "Y", "codopant": "Ba", "share": 50, "cations": 4}, "added_cations_1e14_per_cm2": {"Ba": 1.81, "Y": 1.81}, "method": "Learned potentials made this structure. NEP89 quenched the two films, and PET-MAD relaxed them, and then, with every mass set to 25 u, melted the middle of the stack at 5000 K, held it at 3200 K for 4.5 ps, cooled it to 1400 K in 9 ps and then to 100 K, and relaxed it. r²SCAN at 500 eV (PAW, Γ point, dipole correction) then relaxed it for up to 12 steps, towards 0.12 eV/Å. Atoms tagged 0 stayed where the potentials put them, and those tagged 2 moved as one body. The undoped stacks' and crystalline oxides' values were calculated beforehand in the DFT code, with the same PAW files. A threshold shift is the vacuum step of a blank, which is the same stack with a layer of HfO₂, less this stack's. The blank's layer has as many cations as this one. What HSE06 adds to the blank is taken from a blank with eight. No cell was tested for whether bonds still join the silica to the hafnia.", "check_against_measurements": "At this dose the method failed its check. With La, Al and Y, mean shifts from the blank were 0.165 V off, where predicting no shift gives 0.166, though the three came out in the measured order. From the stack with no layer, which wasn't the check's zero, they were 0.05 V off. The measured values were interpolated or scaled from other doses, and the other elements and quantities are unchecked at this one. No measured shift was compared for Ba. Measured with Y alone, in other stacks: −0.14 V for 0.1 nm of its oxide, and −0.22 V for 0.7 nm (Zheng et al., IEEE Transactions on Electron Devices, 2022).", "limits": "There is no silicon channel, gate metal or fixed charge, and the layer was put at the interface by hand. The potentials have no explicit long-range electrostatics. PET-MAD's energies favour large dipoles more than r²SCAN's do, so it probably exaggerates differences between layers. The slab's free faces can set its gap. The melt's height is fixed by an assumed volume for each oxide, which the added thickness mostly repeats.", "note": "This is one small glass. Its step scatters from glass to glass by 0.6 to 1.2 V, depending on the layer, so only the mean of many is a prediction. A state's shares are as the DFT code divides it among the atoms, and another division would give other shares.", "zero_of_the_shifts": "The blank only adds HfO₂ to HfO₂, which should shift nothing, yet its vacuum step lies 0.21 ± 0.05 V from that of the stack with no layer, for an unknown cause. So the zero of these shifts is unsure by about that much, and those from the blank were mostly more negative than the measured ones.", "threshold_shift_of_all_cells_V": {"mean": -0.535, "standard_error": 0.074, "cells": 128, "mean_from_the_stack_with_no_layer": -0.322}, "r2SCAN": {"vacuum_step_hafnia_less_silica_eV": -0.993, "slab_gap_eV": 4.169, "highest_filled_state_shares": {"O": 0.93, "Si": 0.04, "Hf": 0.0, "Ba": 0.02, "Y": 0.0}, "lowest_empty_state_shares": {"O": 0.4, "Si": 0.0, "Hf": 0.6, "Ba": 0.0, "Y": 0.0}, "threshold_shift_V": -0.999, "largest_force_left_eV_per_angstrom": 0.106, "dopants": {"Ba": {"effective_coordination_number": 4.86, "oxygen_bond_angstrom": 2.785, "share_of_its_oxygens_on_Si": 0.5, "share_of_its_oxygens_on_Hf": 0.6}, "Y": {"effective_coordination_number": 5.28, "oxygen_bond_angstrom": 2.271, "share_of_its_oxygens_on_Si": 0.18, "share_of_its_oxygens_on_Hf": 0.82}}, "Si_O_Si_bridges": 46, "oxygens_on_one_Si": 4, "O_O_bonds": 0}, "structure_from_the_learned_potentials": {"cell_angstrom": [10.5, 10.5, 28.0], "elements": "O O O Si O Si O Si O O O Si Si O Si O Si O O Si O O O Si Si O O O Si Si O Si O Si O Si O Si O Si O O Si O Si O O O O Si O O O O O O O O O O Si O Si O Si O O O O O Si O Hf Hf O Hf O O O O O O Hf O Hf Hf O Hf O Hf O O O O O Hf Hf Hf O O Hf O Hf O O O O Hf Hf O O O Hf O O O Hf O O Hf O O O Hf O O O O O O Hf O Hf O O O Hf O O Hf O O Hf O Ba Y O O O Ba O Y O", "tags": "111010011010001111101001000000111001010101100100101101010011110010001110222112122122121111221112111212121121212122121122212221212111212212121221111111111", "positions_angstrom": [[2.624, 5.826, 10.011], [4.149, 1.871, 12.179], [4.668, 0.76, 9.936], [3.048, 6.274, 8.482], [5.836, 6.195, 10.17], [3.704, 4.766, 6.017], [3.866, 1.414, 7.527], [5.451, 1.287, 11.304], [0.282, 8.796, 12.06], [5.513, 8.206, 5.402], [6.872, 5.514, 12.659], [8.765, 9.824, 6.335], [5.03, 0.634, 8.344], [2.208, 0.648, 5.578], [2.503, 1.724, 11.958], [6.102, 10.421, 11.868], [5.671, 7.365, 9.041], [8.139, 8.684, 11.615], [8.415, 1.51, 9.848], [8.962, 6.721, 6.526], [4.2, 5.781, 12.247], [8.94, 5.704, 7.806], [10.147, 10.12, 5.49], [1.768, 9.132, 11.486], [7.987, 1.631, 8.321], [7.657, 6.452, 5.555], [0.04, 3.918, 8.963], [5.44, 9.821, 7.452], [5.764, 9.775, 5.845], [8.961, 4.293, 8.602], [1.748, 2.481, 13.22], [6.56, 8.951, 11.358], [0.529, 1.327, 9.19], [3.611, 1.467, 5.927], [2.461, 5.691, 5.414], [5.76, 6.242, 11.829], [8.666, 0.412, 7.524], [0.42, 2.71, 10.054], [1.766, 6.825, 7.66], [0.64, 10.208, 9.096], [6.324, 6.992, 7.599], [8.041, 4.179, 9.95], [1.621, 4.105, 13.645], [6.371, 1.542, 8.394], [6.106, 6.777, 5.994], [9.789, 2.921, 11.283], [8.414, 3.063, 7.672], [5.112, 5.533, 5.591], [1.83, 9.429, 9.902], [1.471, 6.856, 6.052], [6.247, 8.72, 9.757], [9.792, 9.672, 9.84], [4.819, 0.511, 5.25], [10.158, 5.847, 17.192], [8.879, 8.308, 6.931], [6.653, 2.431, 11.41], [3.632, 4.993, 7.637], [3.628, 3.132, 5.604], [2.425, 7.615, 15.2], [1.921, 2.636, 10.735], [9.46, 9.645, 11.465], [5.733, 7.856, 12.191], [1.202, 9.896, 5.997], [1.726, 8.403, 5.517], [8.174, 2.781, 10.827], [1.096, 9.805, 7.601], [4.09, 7.516, 8.68], [7.354, 10.024, 5.518], [9.348, 0.418, 12.383], [2.608, 7.788, 11.836], [2.744, 6.163, 11.599], [10.402, 6.494, 5.784], [4.204, 9.423, 22.316], [9.461, 9.418, 22.328], [5.351, 0.67, 22.75], [2.835, 9.615, 18.683], [9.456, 0.596, 18.199], [0.424, 2.418, 20.931], [1.858, 9.399, 16.947], [5.676, 5.922, 20.931], [5.347, 4.172, 22.745], [2.197, 5.677, 16.84], [4.2, 5.919, 22.315], [8.207, 2.418, 20.745], [5.727, 0.649, 17.426], [1.542, 0.67, 21.213], [7.332, 4.311, 18.966], [3.542, 9.258, 15.578], [3.001, 4.184, 14.456], [8.567, 6.136, 18.483], [0.427, 9.42, 20.933], [8.202, 5.921, 20.744], [1.741, 0.755, 19.136], [7.43, 6.22, 16.856], [1.723, 4.153, 18.977], [1.536, 7.668, 21.209], [5.812, 4.071, 17.437], [3.031, 2.388, 18.563], [7.095, 7.642, 19.058], [2.91, 0.674, 22.689], [0.847, 7.555, 16.689], [0.104, 7.664, 22.743], [3.107, 5.741, 18.653], [5.346, 7.67, 22.746], [2.02, 2.517, 16.745], [7.142, 9.512, 17.079], [8.165, 0.67, 22.706], [6.062, 7.746, 17.103], [4.201, 2.419, 22.318], [7.015, 0.609, 19.172], [2.95, 5.916, 20.726], [10.082, 8.108, 15.394], [1.538, 4.168, 21.211], [2.955, 9.431, 20.728], [4.457, 9.048, 17.54], [5.682, 9.423, 20.936], [8.431, 2.258, 18.611], [4.767, 6.197, 17.566], [2.907, 4.171, 22.684], [9.458, 2.415, 22.328], [0.422, 5.917, 20.928], [9.688, 7.944, 18.398], [8.161, 7.67, 22.701], [6.792, 4.17, 21.227], [0.104, 4.167, 22.746], [7.008, 2.308, 17.209], [2.954, 2.418, 20.727], [1.648, 5.244, 12.443], [2.908, 7.672, 22.678], [2.599, 0.227, 14.686], [8.45, 9.492, 18.642], [9.716, 3.36, 17.671], [9.456, 5.916, 22.327], [5.002, 0.328, 15.598], [8.161, 4.169, 22.701], [8.21, 9.428, 20.745], [0.771, 4.124, 16.799], [0.108, 0.667, 22.748], [2.115, 7.611, 18.99], [6.796, 0.671, 21.23], [4.55, 2.422, 17.099], [5.681, 2.42, 20.937], [6.791, 7.671, 21.228], [5.199, 7.852, 15.299], [0.041, 0.084, 14.637], [3.651, 2.081, 15.095], [0.391, 4.278, 14.703], [4.221, 0.682, 18.797], [4.304, 4.073, 18.882], [8.601, 6.144, 14.341], [2.189, 0.131, 12.041], [3.998, 5.961, 15.178], [5.49, 4.448, 15.581]]}, "structure_after_r2SCAN": {"cell_angstrom": [10.5, 10.5, 28.0], "elements": "O O O Si O Si O Si O O O Si Si O Si O Si O O Si O O O Si Si O O O Si Si O Si O Si O Si O Si O Si O O Si O Si O O O O Si O O O O O O O O O O Si O Si O Si O O O O O Si O Hf Hf O Hf O O O O O O Hf O Hf Hf O Hf O Hf O O O O O Hf Hf Hf O O Hf O Hf O O O O Hf Hf O O O Hf O O O Hf O O Hf O O O Hf O O O O O O Hf O Hf O O O Hf O O Hf O O Hf O Ba Y O O O Ba O Y O", "tags": "111010011010001111101001000000111001010101100100101101010011110010001110222112122122121111221112111212121121212122121122212221212111212212121221111111111", "positions_angstrom": [[2.671, 5.811, 10.005], [4.219, 1.877, 12.137], [4.687, 0.732, 9.935], [3.048, 6.274, 8.482], [5.924, 6.205, 10.103], [3.704, 4.766, 6.017], [3.866, 1.414, 7.527], [5.503, 1.286, 11.27], [0.379, 8.68, 11.968], [5.513, 8.206, 5.402], [7.026, 5.604, 12.605], [8.765, 9.824, 6.335], [5.03, 0.634, 8.344], [2.208, 0.648, 5.578], [2.566, 1.715, 11.975], [6.183, 10.44, 11.84], [5.684, 7.399, 9.022], [8.221, 8.722, 11.613], [8.417, 1.508, 9.848], [8.962, 6.721, 6.526], [4.354, 5.809, 12.181], [8.94, 5.704, 7.806], [10.147, 10.12, 5.49], [1.854, 9.13, 11.455], [7.987, 1.631, 8.321], [7.657, 6.452, 5.555], [0.04, 3.918, 8.963], [5.44, 9.821, 7.452], [5.764, 9.775, 5.845], [8.961, 4.293, 8.602], [1.912, 2.522, 13.242], [6.651, 8.98, 11.316], [0.548, 1.357, 9.159], [3.611, 1.467, 5.927], [2.461, 5.691, 5.414], [5.904, 6.275, 11.746], [8.666, 0.412, 7.524], [0.443, 2.713, 10.057], [1.766, 6.825, 7.66], [0.686, 10.24, 9.096], [6.324, 6.992, 7.599], [8.051, 4.183, 9.953], [1.977, 4.144, 13.639], [6.371, 1.542, 8.394], [6.106, 6.777, 5.994], [9.801, 2.916, 11.284], [8.414, 3.063, 7.672], [5.112, 5.533, 5.591], [1.916, 9.512, 9.89], [1.471, 6.856, 6.052], [6.312, 8.742, 9.72], [9.857, 9.696, 9.851], [4.819, 0.511, 5.25], [10.915, 5.985, 17.044], [8.879, 8.308, 6.931], [6.69, 2.443, 11.422], [3.632, 4.993, 7.637], [3.628, 3.132, 5.604], [3.142, 7.717, 14.92], [1.938, 2.608, 10.754], [9.584, 9.63, 11.488], [5.796, 7.882, 12.11], [1.202, 9.896, 5.997], [1.726, 8.403, 5.517], [8.199, 2.788, 10.82], [1.096, 9.805, 7.601], [4.09, 7.516, 8.68], [7.354, 10.024, 5.518], [9.594, 0.375, 12.438], [2.759, 7.819, 11.76], [2.88, 6.196, 11.571], [10.402, 6.494, 5.784], [5.048, 9.548, 22.078], [10.305, 9.543, 22.09], [6.195, 0.795, 22.512], [3.601, 9.71, 18.439], [10.14, 0.725, 17.753], [1.269, 2.543, 20.693], [2.576, 9.476, 16.721], [6.52, 6.047, 20.693], [6.191, 4.298, 22.507], [2.94, 5.813, 16.618], [5.044, 6.044, 22.077], [9.051, 2.543, 20.507], [6.498, 0.776, 17.134], [2.386, 0.795, 20.975], [8.053, 4.43, 18.746], [4.227, 9.363, 15.318], [3.454, 4.234, 14.252], [9.303, 6.232, 18.254], [1.272, 9.545, 20.695], [9.046, 6.046, 20.506], [2.54, 0.868, 18.9], [8.149, 6.262, 16.616], [2.538, 4.288, 18.767], [2.381, 7.794, 20.971], [6.546, 4.221, 17.181], [3.841, 2.486, 18.338], [7.893, 7.772, 18.803], [3.755, 0.8, 22.451], [1.554, 7.652, 16.442], [0.948, 7.789, 22.505], [3.891, 5.88, 18.417], [6.19, 7.795, 22.508], [2.76, 2.642, 16.575], [7.873, 9.614, 16.809], [9.009, 0.795, 22.468], [6.782, 7.841, 16.829], [5.045, 2.544, 22.08], [7.792, 0.734, 18.921], [3.794, 6.041, 20.488], [10.768, 8.163, 15.156], [2.382, 4.293, 20.973], [3.8, 9.556, 20.49], [5.185, 9.115, 17.274], [6.526, 9.548, 20.698], [9.157, 2.37, 18.37], [5.549, 6.304, 17.369], [3.751, 4.296, 22.446], [10.303, 2.54, 22.09], [1.266, 6.042, 20.69], [10.453, 8.106, 18.107], [9.006, 7.796, 22.463], [7.636, 4.296, 20.989], [0.948, 4.292, 22.508], [7.79, 2.455, 16.911], [3.798, 2.543, 20.489], [1.822, 5.276, 12.439], [3.752, 7.797, 22.44], [3.245, 0.359, 14.516], [9.195, 9.611, 18.369], [10.526, 3.59, 17.801], [10.3, 6.041, 22.089], [5.698, 0.434, 15.346], [9.005, 4.294, 22.463], [9.055, 9.553, 20.507], [1.524, 4.256, 16.768], [0.952, 0.792, 22.51], [2.904, 7.727, 18.789], [7.64, 0.796, 20.992], [5.322, 2.527, 16.858], [6.525, 2.545, 20.699], [7.635, 7.796, 20.99], [5.925, 7.91, 15.05], [0.538, 0.234, 14.67], [4.299, 2.202, 14.904], [0.845, 4.366, 14.766], [5.012, 0.765, 18.521], [5.082, 4.188, 18.632], [9.124, 6.279, 14.07], [2.206, 0.126, 12.085], [4.654, 6.033, 14.805], [6.08, 4.528, 15.33]]}, "run_times": ["melt and quench of 2 cells with the learned potential PET-MAD, 64 runs (153 atoms): 1,870 to 5,090 s each on 4 vCPUs (AMD EPYC, Intel Xeon).", "r²SCAN relaxation, 128 runs (153 atoms): 103 to 1,250 s each on 16 vCPUs (AMD EPYC, Intel Xeon).", "HSE06 single point, 4 runs (153 atoms): 381 to 768 s each on 16 vCPUs (AMD EPYC, Intel Xeon)."]}